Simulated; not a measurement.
{"formula": "KNd(SO4)2·H2O", "space_group": "P2_1/c", "property": "point defect", "of": {"defect": "interstitial Nd"}, "method": {"name": "r²SCAN supercell at one k-point, searched from several starting structures in PBEsol, corrected for its size, and set against HSE06's band edges, with the 4f electrons of Nd held in the core, as many as Nd³⁺ has", "program": "VASP 6.6.1, with our DFT code for the band edges and the permittivity, and pydefect 0.10.1 for the correction", "known_error": "This sort of defect wasn't checked systematically, but donors' levels deeper than 0.1 eV were 0.4 eV from measured ones on average, and anion vacancies' 0.6 eV; any level at which the 4f shell of Nd gains or loses an electron is missing, and so is any charge that needs one; formation energies were 0.5 eV off for Schottky and Frenkel pairs, nearly all in halides, and a like calculation of neutral oxygen vacancies was 0.8 eV off."}, "notes": ["Charges from +3 to −3 were calculated, in a supercell of 120 atoms whose images lie 10.5 Å apart. There, at one mean-value k-point, away from Γ, VASP relaxed 20 defect structures with PBEsol, and then, with r²SCAN, the best at each charge that the defect held. A relaxation stops, often at its first step in the second functional, once it is predicted to gain under 4 meV more in the first or 8 meV in the second, and that gain is counted. One that runs out of steps may have up to 50 meV left. The size correction (after Kumagai and Oba) uses a static permittivity of 6.6 to 8.0 by axis.", "Each charge's spin was chosen at a k-point that splits degenerate levels, and in PBEsol unless another came close there, so a higher one may be the true one. Only its likeliest places were calculated, so a lower one may have been missed. Only the nearest neighbours are listed, so longer bonds may be left out.", "The remaining notes are on the crystal's structure and ground state.", "Nd is calculated as trivalent, with its 4f electrons held in the core, so their moment and levels are left out. Its PAW file is pslibrary's, regenerated with an added f projector that was set by agreement with VASP.", "The gap in r²SCAN is usually too narrow, but the 4f levels that are left out, above all Pr's and Tb's, can really lie inside a wide gap, and make the real one narrower still."], "caution": "Some of these results are doubtful; see the notes after them.", "values": {"stable_charges": null, "transition_levels": null, "formation_energy_with_fermi_level_at_valence_band_top_eV": null, "formation_energy_with_fermi_level_in_mid_gap_eV": null}, "structure": {"cell": {"a": 10.061, "b": 8.497, "c": 10.285, "beta": 118.18}, "sites": [["K", "4e", 0.2149, 0.1845, 0.1907], ["Nd", "4e", 0.2653, 0.6602, 0.0363], ["H", "4e", 0.2734, 0.5147, 0.4254], ["H", "4e", 0.4015, 0.4937, 0.5868], ["S", "4e", 0.0467, 0.6313, 0.1771], ["S", "4e", 0.4822, 0.687, 0.8923], ["O", "4e", 0.0483, 0.746, 0.0688], ["O", "4e", 0.0668, 0.7112, 0.3122], ["O", "4e", 0.0994, 0.049, 0.3868], ["O", "4e", 0.1743, 0.5211, 0.2113], ["O", "4e", 0.3027, 0.5412, 0.5278], ["O", "4e", 0.3329, 0.6082, 0.8333], ["O", "4e", 0.4036, 0.0831, 0.6128], ["O", "4e", 0.4671, 0.6742, 0.2983], ["O", "4e", 0.4755, 0.2634, 0.9555]], "relaxed_in": "r²SCAN", "starting_structure": "a calculated one from the Materials Project"}, "ground_state": {"method": "r²SCAN", "program": "our DFT code", "energy_above_hull_meV_per_atom": 2, "magnetic_order_without_4f_moments": "none"}, "notes_on_the_results": {"notes": ["The band edges are HSE06's, by our DFT code, 7.5 eV apart. Aligned by the mean electrostatic potential, HSE06's valence-band top lies 0.83 eV below r²SCAN's, and its conduction-band bottom 0.33 eV above r²SCAN's, whose gap is 6.37 eV with the supercell's settings. The 4f electrons of Nd are held in the core, so any band edge, level or trapping that they would bring is left out. Unless it is said below, a deep level stays put while those edges move, so its depth changes by that edge's shift.", "The defect's levels aren't settled, since at a charge of −1 and −3 the whole cell rearranged. Started from the same rearrangement, the perfect supercell gains nothing that matters in PBEsol, so the rearrangement is the defect's own, and reaches too far for this cell.", "The study goes on without counting those runs of the defect, so none of the numbers below is settled. That leaves no calculated state at a charge of −3, though one there may be stable. It may lie far lower, so any formation energy below may be far too high, and any charge beyond those that were calculated is a guess. As the Fermi level rises through the gap, the defect's charge goes from +3 to 0, then −1, then −2. (+3/0) lies 4.25 eV above the valence-band top and 3.28 eV below the conduction-band bottom. It takes more than one electron at once (negative U), and there the charge +2 lies 0.20 eV higher and +1 lies 1.39 eV higher. (0/−1) lies 6.67 eV above the valence-band top and 0.86 eV below the conduction-band bottom. (−1/−2) lies 7.44 eV above the valence-band top and 0.09 eV below the conduction-band bottom.", "At a charge of +3, it has 8 O at 2.35 to 2.63 Å, and 2 K atoms have moved 0.8 to 1.0 Å away from it. At a charge of 0, with one unpaired electron and 75% of the atoms' spin on one Nd, it has 7 O at 2.43 to 2.89 Å, and 4 O atoms have moved 0.7 to 0.9 Å off their sites. At a charge of −1, with two unpaired electrons and 73% of the atoms' spin on one Nd, it has 6 O at 2.53 to 2.86 Å, and one K atom has moved 0.9 Å away from it. At a charge of −2, with three unpaired electrons and 55% of the atoms' spin on one Nd, it has 6 O at 2.60 to 2.81 Å, and 2 O atoms have moved 0.9 to 1.0 Å off their sites.", "Formation energy, not settled: 6.20 eV with the Fermi level in mid-gap (−5.10 eV at the valence-band top and 6.70 eV at the conduction-band bottom), under the conditions of growth that favour the defect most, with a chemical potential, counted from the element at 0 K, of −7.22 eV for Nd, in equilibrium with H₂ gas at 1000 K and 1 bar, solid H₂O from the Materials Project and solid Nd(OH)₃ from the Materials Project. Under the conditions that favour it least, it costs 2.48 eV more. Where the energy is below zero, the defect would form until it had moved the Fermi level. These energies put the crystal 2 meV per atom above its competing phases of other formulas, which is within the functional's error, so it is taken as level with them, which narrows the chemical potentials' range or fixes them.", "At a charge of +2 the defect can capture a hole from the valence-band top, which frees 4.45 eV. Its luminescence isn't settled, since its levels aren't, so these numbers are only for information. The atoms then move, by 6.2 amu^½ Å in mass-weighted distance, and give 1.34 eV to phonons, so the emission peaks at 3.11 eV. Of that relaxation, 0.49 eV is the correction for the cell's size, mostly for the ions' polarisation beyond it. The motion and its forces are only those within the cell. By the forces that set off that motion, the phonons' mean energy is 63 meV, and so the Huang–Rhys factor is 21. That makes the band 0.69 eV wide at half its height in the cold, and 0.75 eV at 300 K. The two states' parabolas cross 1.8 eV up, which is the classical barrier to capture without light. Any error in HSE06's gap passes into these energies. This capture is at the level (+3/+2), 4.45 eV above the valence-band top and 3.08 eV below the conduction-band bottom. That isn't among the levels above, since the state at a charge of +2 misses being stable by 0.20 eV where it comes nearest. In that state, with one unpaired electron and 76% of the atoms' spin on one Nd, it has 8 O at 2.46 to 2.81 Å, and one K atom has moved 0.9 Å away from it.", "At a charge of +1, −1 and −3 at least one starting structure didn't settle, or rearranged the whole cell, and is left out. That near the conduction-band bottom, and at so high a charge, (−1/−2) may not lie in the gap at all, given the error of the correction for the cell's size.", "These further numbers aren't settled. States at a charge of −1 and −3 aren't counted, since the whole cell rearranged. If they are counted, then by r²SCAN's own states, at +3, +2, +1, 0, −1, −2 and −3, (0/−1) lies 2.50 eV below the conduction-band bottom, and (−1/−3) lies 0.26 eV below the conduction-band bottom."]}, "run_times": {"this_property": ["Our DFT code, r²SCAN single point (60 atoms, 16 k-points): 17 s on 16 vCPUs (Intel Xeon).", "Our DFT code, HSE06 single point (60 atoms, 8 k-points): 2.2 min on 32 vCPUs (AMD EPYC).", "Our DFT code, r²SCAN single point with band energies (60 atoms, 36 k-points, bands at 4 k-points): 14 s on 16 vCPUs (AMD EPYC).", "Our DFT code, r²SCAN DFPT Γ-point phonons, permittivity and Born charges with their ground state (60 atoms, 16 k-points): 63 min on 16 vCPUs (AMD EPYC).", "pydefect, finite-size charge corrections, 25 runs: 2 to 4 s each on 4 vCPUs, summing to 60 s.", "Its runs, timed or not, include those on the perfect crystal, and any on an element, but not those behind its hull of competing phases."]}}